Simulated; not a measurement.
{"reaction": "Rh(EtCp)(cod) → Rh(EtCp) + cod", "what": "Loss of cod from (1,5-cyclooctadiene)(ethylcyclopentadienyl)rhodium as a neutral molecule, in the gas", "ligands": {"EtCp": "ethylcyclopentadienyl", "cod": "1,5-cyclooctadiene"}, "about": "Each species is calculated as one uncharged molecule in vacuum, in its lowest form found, whatever its form in a real solid, liquid or vapour. Molecules are chosen to fill series, and some have never been made.", "series": ["Loss of cod from Rh(cod)Z as a neutral molecule, in the gas"], "method": {"program": "The DFT code, in Gaussian basis sets, with all electrons and scalar relativity (X2C).", "structures": "Shapes, conformers and spins were searched with the learned potential OrbMol-v2. The lowest few of each spin were then relaxed in PBE0-D3(BJ), which also gave the harmonic vibrations. That used x2c-TZVPPall on C and H, and the energies' basis on other atoms.", "energies": "Single points on those structures, each with a search for lower electronic states, in x2c-TZVPPall (quadruple zeta from K on) with added diffuse functions, and with no counterpoise correction. Open shells are unrestricted, and so is a singlet where that lowers it. Each species has the spin that is lowest in ωB97M-V, which is the main method. ωB97M(2) is a double hybrid. Its second-order term can fail badly for a partly filled d shell, above all in the first row.", "CCSD(T)": "On restricted Hartree–Fock orbitals, in x2c-TZVPPall, plus MP2's change on going to x2c-QZVPPall with added diffuse functions. Hf to Hg instead have cc-pwCVTZ-PP and cc-pwCVQZ-PP, with core potentials. The valence is correlated, with any shells just under it, and the rest is frozen. It isn't extrapolated to a complete basis.", "thermal_terms": "An ideal gas at 1 bar, of rigid rotors with PBE0-D3(BJ)'s unscaled harmonic vibrations. The entropy of modes under about 100 cm⁻¹ is damped by Grimme's formula. Only one conformer counts, so entropies and free energies of floppy molecules are rough. All the methods share these terms, and the spin–orbit shift.", "charges_and_bond_orders": "Intrinsic charges and spin populations come from the DFT code's own form of intrinsic atomic orbitals, and bond orders are Wiberg–Mayer indices in similar orbitals.", "spin_orbit_coupling": "Its shift is that of self-consistent two-component PBE0, in a triple-zeta basis with spin–orbit core potentials on heavy atoms. A light degenerate radical has its first-order lowering instead, and a free F, Cl or Br atom has its hydride's shift plus that lowering (an atom's from the DFT code's built-in PBE atom)."}, "check_against_measurements": "This reaction counts as unchecked, as the check had too few cases like it. On 25 measured binding enthalpies of neutral ligands (mostly CO on transition metals, and amines and ethers on group 13), ωB97M-V is off by a mean of 13 kJ/mol (12%), and misses the marks that were set beforehand.", "check_of_the_search": "Of 139 random reactions that were searched again, with 2.5 times the effort and other random starts, 0 of 263 species and 2 of 32 saddles came out over 4 kJ/mol lower. The largest fall in a barrier was 41 kJ/mol (13%). The reaction enthalpies moved by a mean of 0.1 kJ/mol (0.04%). That leaves out 1 whose repeat hadn't ended.", "doubts": ["Some of these results are doubtful; see the notes after them."], "products_less_reactants": {"enthalpy_at_298_K_kJ_per_mol": {"ωB97M-V": 340.0, "PBE0-D3(BJ)": 359.9, "r²SCAN-D4": 386.1, "ωB97M(2)": 405.5, "CCSD(T)": 394.4}, "agreement": "The 5 values agree on its sign. They span 65 kJ/mol, or 19% of ωB97M-V's.", "its_parts_kJ_per_mol": {"ωB97M-V electronic energy": 348.1, "spin–orbit shift": -0.9, "PBE0-D3(BJ) zero-point energy": -10.9, "heating to 298 K": 3.7}, "PBE0-D3(BJ)_entropy_at_298_K_J_per_mol_K": 235, "ωB97M-V_Gibbs_energy_at_1_bar_kJ_per_mol": {"298 K": 270, "500 K": 222, "700 K": 174}, "D3(BJ)_dispersion's_part_of_PBE0's_value_kJ_per_mol": 34.2}, "the_broken_bond_in_PBE0-D3(BJ)": {"ligand": "cod", "binds": "by 4 of its 4 possible donor atoms", "distances_Å": {"Rh–C": [2.096, 2.098, 2.105, 2.11]}, "sum_of_those_bonds'_orders": 2.03, "ligand's_intrinsic_charge_e": -0.35, "ligand's_Bader_charge_e": -0.23, "electronic_energy_to_part_the_unrelaxed_fragments_kJ_per_mol": 505, "their_relaxation_afterwards_kJ_per_mol": {"the rest": -5, "the ligand": -131}}, "ceilings_on_the_rate": {"method": "A rough ceiling, as no path was searched: the equilibrium constant, times the rate at which the two products would rejoin if every collision of hard spheres 5 Å across did so, and at most kT/h. A barrier to rejoining, a change of spin or the need to line up makes the real rate lower, perhaps by powers of ten. It's the forward rate alone, in the high-pressure limit, so a small molecule at a reactor's pressure can be far slower, and a surface far faster. The rates aren't checked against measurements, and an error of 10 kJ/mol changes one 8-fold at 300 °C. The methods share their entropies, whose error can be tenfold too, and isn't in the spread.", "200 °C": {"log10_of_the_rate_per_s": {"ωB97M-V": -15.5, "PBE0-D3(BJ)": -17.7, "r²SCAN-D4": -20.6, "ωB97M(2)": -22.8, "CCSD(T)": -21.5}, "spread_across_methods_in_powers_of_ten": 7.2, "in_ωB97M-V": {"set_by": "the products' parting", "ΔH_kJ_per_mol": 339, "log10_of_the_prefactor_of_exp(−ΔH/RT)_per_s": 21.9}}, "300 °C": {"log10_of_the_rate_per_s": {"ωB97M-V": -9.0, "PBE0-D3(BJ)": -10.8, "r²SCAN-D4": -13.2, "ωB97M(2)": -15.0, "CCSD(T)": -14.0}, "spread_across_methods_in_powers_of_ten": 6.0, "in_ωB97M-V": {"set_by": "the products' parting", "ΔH_kJ_per_mol": 338, "log10_of_the_prefactor_of_exp(−ΔH/RT)_per_s": 21.8}}, "400 °C": {"log10_of_the_rate_per_s": {"ωB97M-V": -4.4, "PBE0-D3(BJ)": -6.0, "r²SCAN-D4": -8.0, "ωB97M(2)": -9.5, "CCSD(T)": -8.7}, "spread_across_methods_in_powers_of_ten": 5.1, "in_ωB97M-V": {"set_by": "the products' parting", "ΔH_kJ_per_mol": 336, "log10_of_the_prefactor_of_exp(−ΔH/RT)_per_s": 21.6}}}, "species": [{"species": "Rh(EtCp)(cod)", "name": "(1,5-cyclooctadiene)(ethylcyclopentadienyl)rhodium", "formula": "C15H21Rh", "spin": "singlet", "spins_tried": ["singlet", "triplet"], "starts_relaxed": {"by the learned potential": 58, "by DFT, until clearly higher": 6}, "in_PBE0-D3(BJ)": {"bonds_to_the_centre": [{"ligand": "EtCp", "count": 1, "binds": "by 5 of its 5 possible donor atoms", "distances_Å": {"Rh–C": [2.212, 2.215, 2.253, 2.271, 2.283]}, "sum_of_those_bonds'_orders": 1.07, "ligand's_intrinsic_charge_e": -0.38}, {"ligand": "cod", "count": 1, "binds": "by 4 of its 4 possible donor atoms", "distances_Å": {"Rh–C": [2.096, 2.098, 2.105, 2.11]}, "sum_of_those_bonds'_orders": 2.03, "ligand's_intrinsic_charge_e": -0.35}], "angles_degrees": {"EtCp–Rh–cod": [178]}, "centre's_charge_e": {"intrinsic": 0.72, "Bader": 0.48}, "dipole_moment_D": 0.44, "highest_filled_level_eV": -5.37, "orbital_gap_eV": 5.13, "zero_point_energy_kJ_per_mol": 850.2, "entropy_at_298_K_J_per_mol_K": 506, "strongest_harmonic_infrared_bands_[cm⁻¹,km/mol]": [[3003, 140], [3062, 89], [3095, 54], [3128, 89], [3145, 45]], "atoms_Å": "Rh 0.000 0.000 0.000; C 1.252 -1.670 0.895; C 0.539 -2.211 -0.190; C -0.438 -3.340 -0.170; C -1.219 -3.464 1.127; C 0.941 -1.478 -1.356; C 1.945 -0.540 -1.002; C 2.086 -0.612 0.407; H 1.169 -1.974 1.927; H 0.099 -4.275 -0.366; H -1.131 -3.216 -1.008; H -0.556 -3.655 1.973; H -1.933 -4.288 1.076; H -1.764 -2.542 1.335; H 0.573 -1.664 -2.355; H 2.470 0.125 -1.668; H 2.759 -0.019 1.007; C -1.376 2.312 -1.354; C -0.992 2.900 0.001; C -0.094 1.958 0.781; C -0.589 1.034 1.729; C -2.049 0.826 2.044; C -2.889 0.650 0.781; C -2.076 0.034 -0.343; C -1.410 0.804 -1.325; H -2.333 2.718 -1.709; H -0.627 2.606 -2.093; H -0.479 3.854 -0.142; H -1.882 3.128 0.593; H 0.920 2.313 0.937; H 0.083 0.765 2.540; H -2.125 -0.081 2.649; H -2.435 1.642 2.670; H -3.303 1.606 0.452; H -3.750 0.014 0.996; H -2.391 -0.961 -0.645; H -1.283 0.341 -2.301"}}, {"species": "Rh(EtCp)", "name": "(ethylcyclopentadienyl)rhodium", "formula": "C7H9Rh", "spin": "triplet", "⟨S²⟩_in_ωB97M-V": 2.005, "spins_tried": ["singlet", "triplet", "quintet"], "electronic_energies_of_other_low_spins_over_this_one_kJ_per_mol": {"broken-symmetry singlet (a mixture of spins, with ⟨S²⟩ = 1.00 in ωB97M-V)": {"ωB97M-V": 23.8, "PBE0-D3(BJ)": 25.0, "r²SCAN-D4": 22.4, "ωB97M(2)": 22.0}}, "starts_relaxed": {"by the learned potential": 74, "by DFT, until clearly higher": 5}, "in_PBE0-D3(BJ)": {"bonds_to_the_centre": [{"ligand": "EtCp", "count": 1, "binds": "by 5 of its 5 possible donor atoms", "distances_Å": {"Rh–C": [2.223, 2.224, 2.231, 2.233, 2.233]}, "sum_of_those_bonds'_orders": 1.58, "ligand's_intrinsic_charge_e": -0.47}], "centre's_charge_e": {"intrinsic": 0.47, "Bader": 0.29}, "centre's_intrinsic_spin_population": 1.41, "dipole_moment_D": 1.28, "highest_filled_level_eV": -4.75, "orbital_gap_eV": 2.85, "zero_point_energy_kJ_per_mol": 364.6, "entropy_at_298_K_J_per_mol_K": 391, "strongest_harmonic_infrared_bands_[cm⁻¹,km/mol]": [[782, 73], [1035, 19], [3022, 32], [3044, 25], [3120, 72]], "atoms_Å": "Rh 0.000 0.000 0.000; C -0.718 1.022 -1.840; C -1.789 0.990 -0.893; C -3.145 0.395 -1.092; C -3.137 -0.975 -1.750; C -1.363 1.739 0.245; C -0.049 2.232 0.002; C 0.349 1.789 -1.290; H -0.730 0.576 -2.823; H -3.745 1.082 -1.701; H -3.646 0.335 -0.122; H -2.576 -1.689 -1.143; H -2.668 -0.942 -2.735; H -4.152 -1.356 -1.879; H -1.961 1.930 1.124; H 0.530 2.854 0.667; H 1.285 2.014 -1.778"}}, {"species": "cod", "name": "1,5-cyclooctadiene", "formula": "C8H12", "smiles": "C1=C\\CC/C=C\\CC/1", "spin": "singlet"}], "notes_on_the_results": {"doubts": ["ωB97M-V's reaction energy is 54 kJ/mol below CCSD(T)'s 402 (both electronic), so the main value is unsure."]}, "run_times": ["search over shapes, conformers and spins, with the learned potential OrbMol-v2, 3 runs (17 to 37 atoms): 30 to 482 s each on 4 vCPUs (AMD EPYC).", "PBE0-D3(BJ) relaxations and vibrations, in the DFT code (37 atoms): 825 s on 16 vCPUs (AMD EPYC).", "single points in four functionals, with PBE0's charges and bond orders, in the DFT code (37 atoms): 410 s on 16 vCPUs (AMD EPYC).", "PBE0-D3(BJ) relaxations and vibrations, in the DFT code, 2 runs (17 to 20 atoms): 44 to 853 s each on 8 vCPUs (AMD EPYC).", "single points in four functionals, with PBE0's charges and bond orders, in the DFT code, 3 runs (17 to 20 atoms): 51 to 482 s each on 8 vCPUs (AMD EPYC).", "PBE0 single points without and with spin–orbit coupling, in the DFT code (37 atoms): 24 s on 16 vCPUs (AMD EPYC).", "CCSD(T) in a triple-zeta basis, and MP2 in a quadruple-zeta one, in the DFT code (37 atoms): 267 s on one H200.", "PBE0 single points without and with spin–orbit coupling, in the DFT code, 2 runs (17 to 20 atoms): 7 to 98 s each on 8 vCPUs (AMD EPYC).", "CCSD(T) in a triple-zeta basis, and MP2 in a quadruple-zeta one, in the DFT code, in which at least one calculation stopped for want of memory (17 atoms): 762 s on 16 vCPUs (AMD EPYC).", "CCSD(T) in a triple-zeta basis, and MP2 in a quadruple-zeta one, in the DFT code (17 atoms): 1,415 s on 32 vCPUs (AMD EPYC).", "CCSD(T) in a triple-zeta basis, and MP2 in a quadruple-zeta one, in the DFT code (20 atoms): 336 s on 16 vCPUs (AMD EPYC).", "PBE0-D3(BJ) single points of the two unrelaxed fragments, in the DFT code (17 atoms): 10 s on 16 vCPUs (AMD EPYC)."]}